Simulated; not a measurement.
{"formula": "LaBiCu2O2S2", "space_group": "P4mm", "property": "point defect", "of": {"defect": "O on S's site", "site": ["S", "1b", 0.5, 0.5, 0.8286]}, "method": {"name": "r²SCAN supercell at one k-point, searched from several starting structures in PBEsol, corrected for its size, and set against HSE06's band edges", "program": "VASP 6.6.1, with our DFT code for the band edges and the permittivity, and pydefect 0.10.1 for the correction"}, "notes": ["O₂ is taken as no richer than at 1000 K and 1 bar, and all else is at 0 K.", "An electron that might trap itself beside it wasn't sought. Only the nearest neighbours are listed, so longer bonds may be left out.", "The remaining notes are on the crystal's structure and ground state.", "r²SCAN binds monovalent Cu in oxides too weakly against divalent Cu and the metal, by about 0.1 eV for each Cu atom in our test against measurement. So it makes Cu₂O unstable against CuO and Cu, though the real one is stable.", "The ground state's two gaps alone don't show whether spin–orbit coupling has inverted the bands.", "r²SCAN puts Cu's and Ag's filled d levels too high, so such a compound's gap is typically 0.6 to 1.1 eV too narrow, and can close.", "With spin–orbit coupling a gap in r²SCAN is usually too narrow, unless the bands are inverted, so it needn't be nearer the real one than the gap without."], "caution": "Some of these results are doubtful; see the notes after them.", "values": {"host_band_gap_eV": 1.42, "stable_charges": [0], "transition_levels": [], "formation_energy_with_fermi_level_at_valence_band_top_eV": {"0": 1.26, "-2": 4.96}, "formation_energy_with_fermi_level_in_mid_gap_eV": 1.26, "growth_for_these_energies": {"favours_the_defect": "most", "chemical_potentials_from_elements_at_0_K_eV": {"O": -2.31, "S": -0.74}, "in_equilibrium_with": ["elemental Bi", "elemental Cu", "solid BiCuOS from OQMD", "solid LaCuOS from the Materials Project", "solid La₂O₂(SO₄) from the Materials Project"]}, "opposite_growth": {"chemical_potentials_from_elements_at_0_K_eV": {"O": -2.29, "S": -0.69}, "in_equilibrium_with": ["solid BiCuOS from OQMD", "solid BiCuS₂ from the Materials Project"], "adds_to_formation_energy_eV": 0.04}}, "structure": {"cell": {"a": 3.924, "c": 8.579}, "sites": [["La", "1a", 0, 0, 0], ["Bi", "1b", 0.5, 0.5, 0.2965], ["Cu", "2c", 0.5, 0, 0.6567], ["O", "2c", 0.5, 0, 0.1614], ["S", "1a", 0, 0, 0.5071], ["S", "1b", 0.5, 0.5, 0.8286]], "relaxed_in": "r²SCAN", "starting_structure": "a calculated one from the Open Quantum Materials Database"}, "ground_state": {"method": "r²SCAN", "program": "our DFT code", "energy_above_hull_meV_per_atom": 2, "magnetic_order": "none"}, "notes_on_the_results": {"notes": ["Charges from +2 to −2 were calculated, in a supercell of 64 atoms whose images lie 11.1 Å apart. There, at one mean-value k-point, away from Γ, VASP relaxed 16 defect structures with PBEsol, and then, with r²SCAN, the best at each charge that the defect held. A relaxation stops, often at its first step in the second functional, once it is predicted to gain under 4 meV more in the first or 8 meV in the second, and that gain is counted. One that runs out of steps may have up to 50 meV left. The size correction (after Kumagai and Oba) uses a static permittivity of 22 to 44 by axis. Of two sites it is on the one that is lowest at a charge of 0, by 0.50 eV in PBEsol. Its other charges were started only there, and on another site its levels may differ.", "Aligned by the mean electrostatic potential, HSE06's valence-band top lies 0.66 eV below r²SCAN's, and its conduction-band bottom 0.01 eV above r²SCAN's, whose gap is 0.75 eV with the supercell's settings. These values leave out spin–orbit coupling, which narrows the ground state's gap by 0.22 eV. Unless it is said below, a deep level stays put while those edges move, so its depth changes by that edge's shift.", "The defect is neutral at every Fermi level, with no level in the gap. No negative state was found to be stable in the gap (though the crossing (0/−2) lies only 0.43 eV inside the conduction band).", "At a charge of 0, it has 2 Cu at 1.86 to 2.28 Å and 2 La at 2.46 to 2.50 Å, where S had 4 Cu at 2.45 Å and 4 La at 3.14 Å (of which 2 La are now 3.51 to 3.58 Å away and 2 Cu are now 3.32 to 3.77 Å away), and lies 0.8 Å off the site, and one Cu atom has moved 1.2 Å towards the defect's site.", "These energies put the crystal 2 meV per atom above its competing phases of other formulas, which is within the functional's error, so it is taken as level with them, which narrows the chemical potentials' range or fixes them.", "With the Fermi level at the valence-band top, the formation energy is 4.12 eV at a charge of +2. By these runs that charge is never stable, and in a larger cell the defect may not keep it."], "on_the_method": {"known_error": "This sort of defect wasn't checked systematically, but donors' levels deeper than 0.1 eV were 0.4 eV from measured ones on average, and anion vacancies' 0.6 eV; formation energies were 0.5 eV off for Schottky and Frenkel pairs, nearly all in halides, and a like calculation of neutral oxygen vacancies was 0.8 eV off."}}, "run_times": {"this_property": ["Our DFT code, r²SCAN single point, 2 runs (8 atoms): 11 s (64 k-points) and 16 s (294 k-points) on 4 vCPUs (Intel Xeon).", "Our DFT code, HSE06 single point (8 atoms, 128 k-points): 41 s on 16 vCPUs (Intel Xeon).", "Our DFT code, r²SCAN single point with band energies (8 atoms, 128 k-points, bands at 4 k-points): 11 s on 4 vCPUs (Intel Xeon).", "Our DFT code, r²SCAN DFPT Γ-point phonons, permittivity and Born charges with their ground state (8 atoms, 294 k-points, further k-points of its own for the field's response): 53 s on 16 vCPUs (AMD EPYC).", "pydefect, finite-size charge corrections, 15 runs: 2 to 3 s each on 4 vCPUs, summing to 35 s.", "Its runs, timed or not, include those on the perfect crystal, and any on an element, but not those behind its hull of competing phases."]}}